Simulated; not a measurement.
{"formula": "V3ICl7", "space_group": "P3m1", "property": "orbital make-up of the electronic states", "method": {"name": "r²SCAN+U+rVV10 (U = 1 eV on V), with Löwdin's projections of the states", "program": "our DFT code", "known_error": "In our tests on eleven compounds of Cr to Ni, VASP's U, which acts on other orbitals than our DFT code's, gave the d states 1 to 9 points more of the valence edge, in one made the lowest empty state another band's, and moved the d states' centre up by up to 0.4 eV and the anion's p down by up to 0.6 in the five where those were compared, while another choice of orbitals often changes a share by 10 to 60% of itself."}, "notes": ["Our DFT code projects the states on free atoms' orbitals, made orthogonal by Löwdin's method, and our own script averages over energy, so counts and shares are approximate.", "A shell's centre is the mean energy of the middle 80% of its filled states, over all its element's atoms, and its marks are the means around their 10% and 90% points. Its count includes its share of the bonds, so a formally empty shell has one too.", "Energies are from the Fermi level, and states are counted down to −17 eV. A shell may have gaps between its marks, so its centre is a mean and needn't be a level. Weight in a distant band can pull a mark far out, and the centre too.", "The U lowers the filled states of the shell that it acts on and raises the empty ones, so these figures depend on its size.", "Densities of states are of both spins, and are converged to about 5%, except beside narrow peaks and in dips. Those at the Fermi level are averaged over about 0.1 eV, so beside a steep edge they take in its tail.", "The rest of the states lies in shells that aren't named, such as most elements' outer s, or in no orbital, as between the atoms. Most metals' empty p shells aren't projected on, so their neighbours' counts and shares take in part of that weight.", "These states are calculated without spin–orbit coupling, which would split I 5p.", "The remaining notes are on the crystal's structure and ground state.", "r²SCAN+U+rVV10 can choose the wrong magnetic order, or give one to a crystal that really has none."], "caution": "The crystal's structure or ground state is in some doubt; see the notes after the results.", "values": {"filled_shells": {"V 3d": {"electrons_per_atom": 3.5, "centre_eV": -2.33, "lower_mark_eV": -5.4, "upper_mark_eV": -0.6}, "I 5p": {"electrons_per_atom": 5.2, "centre_eV": -2.84, "lower_mark_eV": -5.0, "upper_mark_eV": -1.8}, "Cl 3p": {"electrons_per_atom": 5.4, "centre_eV": -3.84, "lower_mark_eV": -5.3, "upper_mark_eV": -2.2}}, "mean_states_per_eV_per_atom_in_ranges_from_the_fermi_level": {"−1.5 to 0 eV": 0.35, "−0.3 to 0 eV": 0.3, "0 to 0.3 eV": 0.3, "0 to 1.5 eV": 0.12}, "shares_at_the_fermi_level_percent": {"V 3d": 83, "Cl 3p": 16, "the rest": 1}}, "structure": {"cell": {"a": 7.215, "c": 6.101}, "sites": [["V", "3d", 0.1704, 0.8296, 0], ["I", "1a", 0, 0, 0.2948], ["Cl", "1b", "1/3", "2/3", 0.7595], ["Cl", "3d", 0.4894, 0.5106, 0.2145], ["Cl", "3d", 0.8418, 0.1582, 0.7957]], "relaxed_in": "r²SCAN+U+rVV10 (U = 1 eV on V)", "starting_structure": "a guess, made by putting other elements into another crystal's structure, and relaxing or resizing it with learned potentials"}, "ground_state": {"method": "r²SCAN+U+rVV10", "program": "our DFT code", "energy_above_hull_meV_per_atom": 37, "magnetic_order": "antiferromagnetic", "kind_of_order_is_decided_in_this_method": false}, "notes_on_the_results": {"notes": ["Within 1.5 eV of the Fermi level the density of states, per eV and atom and averaged over about 0.1 eV, is highest (0.88) at −0.90 eV. It stays above half of that from −1.18 to −0.78 eV. Unaveraged, it is under 0.002, as in a gap or a very light band, from about +0.48 to +1.62 eV.", "The remaining notes are on the crystal's structure and ground state.", "The magnetic order is undecided, since the lowest states are too close to rank with confidence.", "In its magnetic order, a distortion strains the crystal by up to 0.6% and shifts atoms by up to 0.07 Å, which is averaged out in the structure that is given.", "The electrons with a U may settle in several states, and this is the lowest that a search found in this cell.", "The ground state's Fermi level lies about 0.2 eV above a gap of about 0.7 eV, with 2 electrons between them for every 22 atoms.", "The crystal comes out as a metal with its U, which suits insulators: a U favours moments, and an order of charges or orbitals that would open a gap can be missed."]}, "run_times": {"this_property": ["Our DFT code, r²SCAN+U+rVV10 single point with density of states (22 atoms, 90 k-points, 594-point k-mesh for the density of states, spin-polarised): 5.5 min on 16 vCPUs (Intel Xeon)."]}}